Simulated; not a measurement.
{"formula": "CaHg2Cl6", "space_group": "P-1", "property": "one free layer's structure and bands, and the energy to peel it off the crystal", "method": {"name": "r²SCAN+rVV10, with HSE06 for the gap that is marked so", "program": "dft", "known_error": "In our tests its exfoliation energies lay within the wide scatter of measurements for three crystals and 35% under the one measurement for a fourth, the gaps of 11 monolayers were on average a fifth narrower than tunnelling spectra give on a substrate (which itself narrows them), and the ionisation energies of three dichalcogenides were within 0.15 eV of the usual values on a substrate, so that with the narrow gaps their affinities came out 0.4 to 0.6 eV too large, while wide-gap BN's ionisation energy was 1.5 eV too small. Those tests were all without HSE06."}, "notes": ["The layer's other figures leave out spin–orbit coupling.", "The layer was relaxed with about 14 Å of vacuum between its images, keeping its symmetry, and wasn't tested for distortions or unstable vibrations. Its cell is converged to about 0.3% by its stress, with any steps made between relaxations in fixed cells.", "The space group and the ground state are the bulk crystal's, as are the sizes of the errors in the later notes, though their warnings about the method hold for the layer too.", "The remaining notes are on the crystal's structure and ground state.", "The gap of a halide in r²SCAN+rVV10 is typically 25 to 35% too narrow, by our tests."], "caution": "Some of these results are doubtful; see the notes after them.", "values": {"exfoliation_energy_meV_per_Å2": 24.2, "exfoliation_energy_meV_per_atom": 70, "layer_band_gap_eV": 3.59, "layer_gap_is_direct": true, "layer_valence_top_at": "Γ", "layer_conduction_bottom_at": "Γ", "layer_band_gap_hse06_eV": 4.48, "layer_band_gap_with_spin_orbit_eV": 3.57, "layer_ionisation_energy_eV": 7.97, "layer_electron_affinity_eV": 4.37, "layer_magnetic_order": "none", "layer_thickness_between_outermost_nuclei_Å": 9.29, "layer_strain_when_freed_percent": {"least": -1.2, "greatest": 2.8}, "layer_spacing_in_the_crystal_Å": 9.39, "shortest_contact_between_layers_Å": 3.04}, "structure": {"free_layer": {"layer_group_in_its_standard_setting": "p-1", "cell": {"a": 3.992, "b": 6.677, "gamma": 95.81}, "columns": ["element", "x", "y", "height_Å"], "atoms": [["Ca", 0.0, 0.0, 0.0], ["Hg", 0.394, 0.4931, -3.05], ["Hg", 0.606, 0.5069, 3.05], ["Cl", 0.8103, 0.5752, -4.643], ["Cl", 0.4748, 0.8632, -1.577], ["Cl", 0.9971, 0.3547, -1.454], ["Cl", 0.0029, 0.6453, 1.454], ["Cl", 0.5252, 0.1368, 1.577], ["Cl", 0.1897, 0.4248, 4.643]], "relaxed_in": "r²SCAN+rVV10"}, "bulk_crystal": {"cell": {"a": 4.004, "b": 6.54, "c": 9.616, "alpha": 77.77, "beta": 86.99, "gamma": 86.01}, "sites": [["Ca", "1a", 0, 0, 0], ["Hg", "2i", 0.3482, 0.4091, 0.3308], ["Cl", "2i", 0.0471, 0.4042, 0.8359], ["Cl", "2i", 0.2533, 0.754, 0.4997], ["Cl", "2i", 0.4668, 0.1016, 0.1608]], "relaxed_in": "r²SCAN+rVV10", "starting_structure": "a calculated one from the Alexandria database"}}, "ground_state": {"method": "r²SCAN+rVV10", "program": "dft", "energy_above_hull_meV_per_atom": 30, "magnetic_order": "none"}, "notes_on_the_results": {"notes": ["Where the edges lie is less sure than the gap, since other valleys may come close.", "In HSE06, by the DFT code, at the same positions and without spin–orbit coupling, the layer's gap is 4.48 eV, direct or nearly so. The crystal's gap in HSE06 is 3.99 eV.", "In the DFT code's r²SCAN+rVV10, the layer's gap is 3.57 eV with spin–orbit coupling and 3.59 eV without.", "The shortest contact between the crystal's layers is Hg–Cl, which may be partly a chemical bond, unlike those in the van der Waals crystals of our tests."]}, "run_times": {"this_property": ["r²SCAN+rVV10 single point, 13 runs (9 atoms): from 8 s (15 k-points, cell with vacuum) to 19 s (24 k-points, cell with vacuum) on 4 vCPUs (Intel Xeon), summing to 3.1 min.", "r²SCAN+rVV10 relaxation in a fixed cell, 6 runs (9 atoms, 24 k-points, cell with vacuum): from 10 s (6 steps) to 20 s (5 steps) on 16 vCPUs (Intel Xeon), summing to 77 s.", "r²SCAN+rVV10 single point with band energies, 3 runs (9 atoms, cell with vacuum): from 11 s (24 k-points, bands at 14 k-points) to 19 s (24 k-points, bands at 68 k-points) on 16 vCPUs (Intel Xeon), summing to 43 s.", "r²SCAN+rVV10 single point with band energies (9 atoms, 18 k-points, bands at 14 k-points, cell with vacuum): 25 s on 4 vCPUs (Intel Xeon).", "HSE06 single point with band energies (9 atoms, 15 k-points, bands at 4 k-points, cell with vacuum): 16 s on 32 vCPUs (Intel Xeon).", "HSE06 single point with band energies (9 atoms, 24 k-points, bands at 1 k-point): 12 s on 16 vCPUs (Intel Xeon).", "r²SCAN+rVV10+SOC single point with band energies (9 atoms, 15 k-points, bands at 11 k-points, cell with vacuum): 18 s on 16 vCPUs (Intel Xeon).", "Together these used 63 vCPU-minutes."]}}